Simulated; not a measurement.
{"formula": "ScMgPt2", "space_group": "Cmmm", "property": "orbital make-up of the electronic states", "method": {"name": "r²SCAN, with Löwdin's projections of the states", "program": "our DFT code", "known_error": "In our tests on 61 crystals, our DFT code and VASP agreed within 0.05 eV on a centre and 1 point on a share nine times in ten, but another choice of orbitals often changes a share by 10 to 60% of itself, and typically moves a centre by 0.1 eV, or by 0.3 for an early metal's d and 0.7 for a metal's p."}, "notes": ["Our DFT code projects the states on free atoms' orbitals, made orthogonal by Löwdin's method, and our own script averages over energy, so counts and shares are approximate.", "A shell's centre is the mean energy of the middle 80% of its filled states, over all its element's atoms, and its marks are the means around their 10% and 90% points. Its count includes its share of the bonds, so a formally empty shell has one too.", "Energies are from the Fermi level, and states are counted down to −12 eV, or −17 for Sc 3d. A shell may have gaps between its marks, so its centre is a mean and needn't be a level. Weight in a distant band can pull a mark far out, and the centre too.", "Densities of states are of both spins, and are converged to about 5%, except beside narrow peaks and in dips. Those at the Fermi level are averaged over about 0.1 eV, so beside a steep edge they take in its tail.", "The d shell of Sc is wide enough to take in part of the neighbours' states, so its weight in the filled states and at the Fermi level can be too high.", "These states are calculated without spin–orbit coupling, which would split Pt 5d."], "caution": "Some of these results are doubtful; see the notes after them.", "structure": {"cell": {"a": 6.003, "b": 6.578, "c": 3.364}, "sites": [["Sc", "2a", 0, 0, 0], ["Mg", "2b", 0.5, 0, 0], ["Pt", "4f", 0.25, 0.25, 0.5]], "relaxed_in": "r²SCAN", "starting_structure": "a calculated one from the Open Quantum Materials Database"}, "values": {"filled_shells": {"Sc 3d": {"electrons_per_atom": 1.9, "centre_eV": -3.33, "lower_mark_eV": -5.5, "upper_mark_eV": -0.5}, "Pt 5d": {"electrons_per_atom": 9.2, "centre_eV": -3.78, "lower_mark_eV": -5.2, "upper_mark_eV": -2.3}}, "states_at_the_fermi_level_per_eV_per_atom": 0.42, "mean_states_per_eV_per_atom_in_ranges_from_the_fermi_level": {"−1.5 to 0 eV": 0.3, "−0.3 to 0 eV": 0.37, "0 to 0.3 eV": 0.44, "0 to 1.5 eV": 0.58}, "shares_at_the_fermi_level_percent": {"Sc 3d": 33, "Pt 5d": 19, "the rest": 47}, "states_at_the_fermi_level_per_eV_per_atom_of_its_element": {"Sc 3d": 0.56, "Pt 5d": 0.16}}, "ground_state": {"method": "r²SCAN", "program": "our DFT code", "energy_above_hull_meV_per_atom": 40, "magnetic_order": "none"}, "notes_on_the_results": {"notes": ["Within 1.5 eV of the Fermi level the density of states, per eV and atom and averaged over about 0.1 eV, is highest (0.84) at the upper end of that range. Within 1.5 eV of the Fermi level it is lowest (0.23) at −1.15 eV.", "The rest of the states lies in shells that aren't named, such as most elements' outer s, or in no orbital, as between the atoms. At the Fermi level it is so large that the named shells are a poor description. Most metals' empty p shells aren't projected on, so their neighbours' counts and shares take in part of that weight.", "The remaining notes are on the crystal's structure and ground state.", "The crystal lies 40 meV per atom above another structure of this formula, one from OQMD in space group P4/mmm."]}, "run_times": {"this_property": ["Our DFT code, r²SCAN single point with density of states (4 atoms, 704 k-points, 4,500-point k-mesh for the density of states): 45 s on 4 vCPUs (Intel Xeon)."]}}